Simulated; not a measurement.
{"formula": "HfTe2", "space_group": "P-3m1", "property": "plasma frequency and Fermi velocity", "method": {"name": "r²SCAN+rVV10", "program": "The DFT code and BoltzTraP2 26.3.1", "known_error": "In our tests on 28 metals, its plasma frequencies missed the measured ones by 13% in the median and were mostly too high, most of all in the magnets Fe and FeSn, at 1.7 and 2.6 times the measured."}, "notes": ["BoltzTraP2 interpolated the bands from 1829 irreducible k-points. The sums over the Fermi surface are at 300 K, without spin–orbit coupling. The plasma frequency is Drude's, unscreened. All electrons are taken to have one mean free path λ, which isn't calculated. Correlations that make electrons heavier are left out."], "caution": "Some of these results are doubtful; see the notes after them.", "structure": {"cell": {"a": 3.977, "c": 6.757}, "sites": [["Hf", "1a", 0, 0, 0], ["Te", "2d", "1/3", "2/3", 0.258]], "relaxed_in": "r²SCAN+rVV10", "starting_structure": "a calculated one from the Materials Project"}, "values": {"plasma_frequency_eV": 1.16, "rms_fermi_velocity_1e5_m_per_s": 3.62, "resistivity_times_mean_free_path_1e-16_ohm_m2": 147, "lowest_plasma_frequency_eV": 0.51, "highest_plasma_frequency_eV": 1.37, "resistivity_times_mean_free_path_along_best_axis_1e-16_ohm_m2": 109, "resistivity_times_mean_free_path_along_worst_axis_1e-16_ohm_m2": 464}, "ground_state": {"method": "r²SCAN+rVV10", "program": "dft", "energy_above_hull_meV_per_atom": 0, "magnetic_order": "none"}, "notes_on_the_results": {"notes": ["The plasma frequency is 1.37 eV in the ab plane and 0.51 along c, with a root mean square of 1.16.", "The resistivity times λ is 109 × 10⁻¹⁶ Ω m² in the ab plane and 464 along c, with a harmonic mean of 147.", "In this method it has few carriers, whose number rests on a slight overlap of the bands, so these figures are only rough.", "The remaining notes are on the crystal's structure and ground state.", "Spin–orbit coupling takes the ground state's density of states at the Fermi level from 0.12 to 0.21 per eV per atom."]}, "run_times": {"this_property": ["r²SCAN+rVV10 single point with band energies, 5 runs (3 atoms, 576 k-points): from 8 s (bands at 101 k-points) to 12 s (bands at 320 k-points) on 4 vCPUs (AMD EPYC), summing to 53 s.", "r²SCAN+rVV10 single point with band energies, 2 runs (3 atoms, 576 k-points): 5 s (bands at 712 k-points) and 25 s (bands at 1,829 k-points) on 16 vCPUs (AMD EPYC).", "BoltzTraP2, band interpolation and Boltzmann transport, 4 runs (3 atoms, 4 bands): from 5 s (101 irreducible k-points) to 22 s (1,829 irreducible k-points) on 4 vCPUs (AMD EPYC), summing to 40 s.", "Together these used 14 vCPU-minutes."]}}